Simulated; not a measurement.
{"formula": "TaCoSn", "space_group": "F-43m", "property": "surface energy and band edges", "of": {"face": "(1 0 0)", "termination": "half a plane of Co, with TaSn at 1.48 Å beneath it as cut"}, "method": {"name": "r²SCAN on a slab, with HSE06 for the band edges that are marked so", "program": "dft", "known_error": "In our tests on ten faces, ionisation energies were on average 0.4 eV off in HSE06 and 0.8 in r²SCAN, and up to 1.1 and 1.7 too low (MgO), and seven faces' affinities 0.3 and 0.4 eV off on average, and up to 0.9 and 1.2; the surface energy is untested."}, "notes": ["The slab has no spin, so any moment that Co would take up at the face is left out.", "The band edges given are the crystal's own.", "The surface stress is rough: in our test on one face of a metal, it went from 0.8 to 1.9 N/m with the mesh and the thickness.", "The cut leaves half of one plane on each side, and a face that ends in a whole plane can have very different values.", "The cut breaks 11.4 Co–Sn (2.56 Å), 11.4 Ta–Co (2.56 Å) and 11.4 Ta–Sn (2.96 Å) bonds per nm², for the two new faces together.", "The slab is bare and stoichiometric. A learned potential (PET-OMat) chose its cut and starting positions, from which r²SCAN relaxed it, with its middle held. A reconstruction may have been missed.", "The values leave out spin–orbit coupling.", "The remaining notes are on the crystal's structure and ground state.", "In an intermetallic compound, boride, carbide or silicide of a transition metal, the gap in r²SCAN can be too wide as well as too narrow."], "caution": "Some of these results are doubtful; see the notes after them.", "structure": {"cell": {"a": 5.919}, "sites": [["Ta", "4a", 0, 0, 0], ["Co", "4c", 0.25, 0.25, 0.25], ["Sn", "4b", 0.5, 0.5, 0.5]], "relaxed_in": "r²SCAN", "starting_structure": "a calculated one from the Materials Cloud three-dimensional crystals database, as copied in the data set Massive Atomic Diversity", "slab": {"atoms": 42, "thickness_A": 20.7, "surface_cell": {"a": 5.92, "b": 5.92, "gamma": 90.0}}}, "values": {"surface_energy_J_per_m2": 2.51, "ionisation_energy_eV": 4.44, "electron_affinity_eV": 3.23, "ionisation_energy_hse06_eV": 4.73, "electron_affinity_hse06_eV": 3.21, "work_function_eV": 3.75, "gap_at_face_eV": 0.0, "tensile_surface_stress_averaged_over_directions_N_per_m": 2.7, "outer_atoms_move_out_from_slab_middle_A": {"Co": -0.09}}, "ground_state": {"method": "r²SCAN", "program": "dft", "energy_above_hull_meV_per_atom": 0, "magnetic_order": "none"}, "notes_on_the_results": {"notes": ["The face has states of its own at the Fermi level. Moments or a larger reconstruction could open a gap and lower the energy.", "HSE06 was run on a mesh that is coarse for a slab with no gap, so its band edges are less sure."]}, "run_times": {"this_property": ["The learned potential PET-OMat, first guess at the structure, which DFT may not use (3 atoms): 10 s on 4 vCPUs (AMD EPYC).", "The learned potential PET-OMat, screening and relaxations of candidate slabs, 4 runs (at most 128 atoms): from 27 s (1 face) to 99 s (7 faces) on 16 vCPUs, summing to 3.4 min.", "r²SCAN single point, 13 runs: from 8 s (3 atoms, 200 k-points) to 1.8 min (3 atoms, 3,848 k-points) on 4 vCPUs (AMD EPYC), summing to 9.4 min.", "r²SCAN single point, 18 runs: from 23 s (42 atoms, 16 k-points, cell with vacuum) to 7.0 min (72 atoms, 56 k-points, cell with vacuum) on 16 vCPUs (AMD EPYC), summing to 39 min.", "r²SCAN relaxation in a fixed cell, 10 runs (cell with vacuum): from 29 s (27 atoms, 16 k-points, 6 steps) to 6.1 min (72 atoms, 25 k-points, 6 steps) on 16 vCPUs (AMD EPYC), summing to 18 min.", "r²SCAN relaxation in a fixed cell (21 atoms, 12 k-points, cell with vacuum, 7 steps): 75 s on 4 vCPUs (AMD EPYC).", "r²SCAN single point with band energies, 2 runs (cell with vacuum): 52 s (30 atoms, 35 k-points, bands at 33 k-points) and 1.8 min (42 atoms, 100 k-points, bands at 28 k-points) on 16 vCPUs (AMD EPYC).", "r²SCAN single point with band energies, 2 runs (3 atoms, bands at 1 k-point): 6 s (7×7×7 k-mesh) and 6 s (5×5×5 k-mesh) on 4 vCPUs (AMD EPYC).", "HSE06 single point with band energies (3 atoms, 7×7×7 k-mesh, bands at 4 k-points): 13 s on 16 vCPUs (Intel Xeon 6975P-C).", "HSE06 single point, 3 runs (cell with vacuum): from 7.1 min (21 atoms, 12 k-points) to 47 min (30 atoms, 16 k-points) on 16 vCPUs (AMD EPYC), summing to 88 min.", "HSE06 single point (54 atoms, 9 k-points, cell with vacuum): 8.3 min on 16 vCPUs (AMD EPYC).", "Together these used 43 vCPU-hours.", "These runs were for 7 cuts of its faces together."]}}